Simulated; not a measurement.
{"material": "amorphous Ga₀.₆Si₀.₄O₁.₂₄N₀.₃₁ on 4H-SiC", "family": "amorphous insulators on GaN and silicon carbide", "design": {"channel": "4H-SiC", "host": "Ga", "guest": "Si", "share": 0.4, "nitrogen": 0.2}, "what": "one cell of amorphous Ga₀.₆Si₀.₄O₁.₂₄N₀.₃₁", "formula": "Ga29N15O59Si19", "method": "Quenched from the melt with the learned potential PET-MAD, which also gave the vibrations, and relaxed with its cell in r²SCAN (our DFT code). The gap with vibrations is from one snapshot, so its difference from the gap at rest is noisy. A gap is at Γ. It passes over one filled level for every 20 anions, and up to as many empty ones that are spread over fewer than ten atoms. The optical permittivity is from r²SCAN in VASP.", "check_against_measurements": {"summary": "Barriers for holes were compared with 18 photoemission values from three groups, mostly of simple oxides on GaN. A change of insulator within one group's values was 0.63 eV off, against 1.03 eV for predicting no change, but among the metal oxides alone it was hardly better than predicting no change. Barriers for electrons failed the same check (1.6 eV off, no better than no change), and oxynitrides, the interface's own dipole and the other properties are unchecked.", "properties": {"barrier for holes": {"bar": "missed, with an error in a change of 0.63 eV, where 0.5 was allowed and predicting no change gives 1.03", "least_change_taken_as_resolved": "0.65 eV"}}, "failed": {"barrier for electrons": "an error in a change of 1.63 eV, against a bar of 0.50 and 1.60 for predicting no change"}}, "known_limit": "Against 12 measured cases on GaN and SiC, ten of this method's conduction edges were within about 0.8 eV, as often high as low. MgO's was about 3 eV too low, and that of an oxide of Al and Ti 1.5 eV too high. So a change in the barrier for electrons between insulators was no better than predicting none.", "caveats": ["By our own rule, a cell is partly crystallised if its cations' strongest Bragg peak is over half a perfect crystal's. Glassy ones have 0.15 to 0.4 of it, and some lie between.", "The hybrid's gaps of these glasses can miss those of real films by about 2 eV either way. Silica's is 9.9 eV against a measured 8.9 (Afanas'ev and Stesmans, 2000), and MgO's barriers on GaN are 2.3 eV for holes and 0.1 for electrons, against a measured 1.2 and 2.8 (Supardan and colleagues, 2019)."], "quench_ps": 13.8, "partly_crystallised": false, "density_g_cm3": 3.785, "optical_permittivity_zz": 3.127, "gap_ev": {"r2scan": 2.561, "hse06": 3.56, "dielectric_dependent_pbe0": 4.928, "dielectric_dependent_pbe0_with_vibrations": 4.604}, "cations": {"Ga": {"anions_around": 4.034, "median_bond_angstrom": 1.891}, "Si": {"anions_around": 4.0, "median_bond_angstrom": 1.634}}, "largest_force_left_ev_angstrom": 0.02, "structure_from_learned_potential": {"lattice_angstrom": [[11.818, 0.0, 0.0], [0.0, 11.818, 0.0], [0.0, 0.0, 11.818]], "sites_fractional": [["Ga", 0.8441, 0.2631, 0.2393], ["O", 0.7115, 0.0273, 0.8978], ["O", 0.8515, 0.1696, 0.8067], ["O", 0.1583, 0.9384, 0.2125], ["Si", 0.6438, 0.4852, 0.6305], ["Ga", 0.9676, 0.8854, 0.0468], ["O", 0.1588, 0.241, 0.239], ["Si", 0.9507, 0.0544, 0.5171], ["Si", 0.7135, 0.1208, 0.4148], ["Ga", 0.229, 0.6206, 0.269], ["Si", 0.4204, 0.1631, 0.1396], ["O", 0.1202, 0.6192, 0.1631], ["O", 0.8911, 0.33, 0.6061], ["O", 0.5281, 0.2077, 0.203], ["O", 0.4995, 0.9365, 0.8721], ["Ga", 0.5772, 0.3024, 0.314], ["Ga", 0.6407, 0.8997, 0.8235], ["O", 0.5829, 0.3706, 0.6609], ["Ga", 0.2718, 0.8887, 0.7822], ["Si", 0.3911, 0.4759, 0.3818], ["N", 0.7084, 0.3022, 0.9006], ["Si", 0.3351, 0.0403, 0.474], ["N", 0.132, 0.9299, 0.7203], ["N", 0.3242, 0.9407, 0.3738], ["O", 0.4698, 0.7292, 0.0575], ["O", 0.7651, 0.141, 0.2923], ["O", 0.3242, 0.0977, 0.2089], ["Si", 0.0726, 0.7097, 0.4242], ["O", 0.9698, 0.759, 0.7783], ["N", 0.0224, 0.076, 0.3968], ["O", 0.6428, 0.5197, 0.4938], ["O", 0.5703, 0.6008, 0.6751], ["O", 0.3572, 0.1662, 0.4234], ["Ga", 0.1307, 0.3978, 0.9007], ["O", 0.6339, 0.5788, 0.1731], ["O", 0.1746, 0.2808, 0.4901], ["O", 0.8938, 0.2353, 0.0809], ["O", 0.2558, 0.7069, 0.9631], ["O", 0.0597, 0.5827, 0.3721], ["Ga", 0.502, 0.4987, 0.1551], ["Si", 0.5742, 0.6362, 0.8158], ["O", 0.6317, 0.5237, 0.8687], ["N", 0.9557, 0.3193, 0.3325], ["Si", 0.8862, 0.4642, 0.6116], ["Ga", 0.9587, 0.241, 0.7091], ["Ga", 0.3238, 0.2384, 0.7741], ["O", 0.3759, 0.8286, 0.6882], ["Ga", 0.9806, 0.1035, 0.0773], ["Ga", 0.6057, 0.854, 0.3862], ["Si", 0.3811, 0.6575, 0.9806], ["N", 0.2831, 0.3692, 0.8535], ["O", 0.5615, 0.8365, 0.2414], ["O", 0.7242, 0.3737, 0.2388], ["O", 0.2755, 0.4857, 0.3105], ["Ga", 0.863, 0.2822, 0.9325], ["O", 0.3796, 0.3823, 0.4801], ["O", 0.2081, 0.7239, 0.3922], ["Ga", 0.1474, 0.0528, 0.9055], ["Ga", 0.5453, 0.6523, 0.5077], ["O", 0.333, 0.2705, 0.0889], ["O", 0.0821, 0.5528, 0.8982], ["O", 0.0541, 0.7258, 0.5549], ["O", 0.7617, 0.4626, 0.0409], ["Ga", 0.0066, 0.6173, 0.7792], ["Ga", 0.9696, 0.6812, 0.2024], ["O", 0.3643, 0.8965, 0.1489], ["Ga", 0.0237, 0.9604, 0.2891], ["Ga", 0.5485, 0.237, 0.5896], ["N", 0.492, 0.4319, 0.2932], ["O", 0.1328, 0.1563, 0.0347], ["O", 0.9996, 0.7861, 0.329], ["O", 0.1439, 0.3789, 0.0551], ["Si", 0.1421, 0.0625, 0.6635], ["O", 0.9974, 0.3213, 0.8496], ["Si", 0.7441, 0.4986, 0.1746], ["O", 0.3771, 0.2381, 0.6249], ["Ga", 0.3522, 0.7851, 0.4033], ["Ga", 0.0793, 0.2259, 0.3725], ["N", 0.4868, 0.8023, 0.4917], ["Si", 0.471, 0.8868, 0.6102], ["Si", 0.2872, 0.9695, 0.2367], ["O", 0.9343, 0.9214, 0.5448], ["O", 0.3744, 0.5354, 0.0555], ["Ga", 0.1132, 0.6629, 0.0114], ["O", 0.1868, 0.1484, 0.7677], ["Ga", 0.6769, 0.168, 0.8257], ["Ga", 0.3726, 0.3887, 0.9801], ["O", 0.4376, 0.0112, 0.563], ["Ga", 0.9585, 0.4692, 0.3493], ["N", 0.2873, 0.9817, 0.9065], ["Ga", 0.7622, 0.5952, 0.4004], ["O", 0.4142, 0.5952, 0.4496], ["N", 0.8492, 0.5677, 0.2563], ["O", 0.2269, 0.0562, 0.557], ["O", 0.5336, 0.3993, 0.0229], ["Ga", 0.8649, 0.0139, 0.8384], ["O", 0.4432, 0.6374, 0.8599], ["O", 0.7962, 0.9327, 0.726], ["Si", 0.6563, 0.4206, 0.9554], ["O", 0.5976, 0.899, 0.6624], ["O", 0.9957, 0.5097, 0.6768], ["O", 0.6349, 0.1333, 0.6783], ["N", 0.9307, 0.9827, 0.1636], ["Si", 0.4499, 0.7957, 0.1756], ["O", 0.4597, 0.0866, 0.0355], ["O", 0.6832, 0.7219, 0.432], ["N", 0.0145, 0.1177, 0.6312], ["Ga", 0.0142, 0.8411, 0.6532], ["O", 0.8138, 0.1051, 0.5185], ["O", 0.8741, 0.5199, 0.4836], ["Ga", 0.7129, 0.0033, 0.6135], ["O", 0.771, 0.504, 0.6767], ["O", 0.3756, 0.7084, 0.2581], ["O", 0.6463, 0.7459, 0.8386], ["Si", 0.187, 0.2632, 0.1121], ["O", 0.4383, 0.1534, 0.8344], ["Si", 0.3084, 0.2689, 0.5026], ["Si", 0.4213, 0.0386, 0.9129], ["N", 0.9738, 0.7333, 0.0501], ["O", 0.6669, 0.987, 0.4444], ["N", 0.9914, 0.0077, 0.9354], ["N", 0.6162, 0.2216, 0.4461]]}, "structure_after_r2scan": {"lattice_angstrom": [[11.547, -0.243, -0.083], [-0.243, 11.949, -0.054], [-0.083, -0.054, 11.803]], "sites_fractional": [["Ga", 0.8421, 0.262, 0.2336], ["O", 0.7013, 0.0215, 0.88], ["O", 0.8552, 0.1675, 0.8052], ["O", 0.1551, 0.9269, 0.2122], ["Si", 0.6484, 0.4888, 0.6332], ["Ga", 0.9644, 0.8783, 0.044], ["O", 0.1654, 0.2519, 0.235], ["Si", 0.9539, 0.061, 0.5049], ["Si", 0.7139, 0.1239, 0.4123], ["Ga", 0.217, 0.6142, 0.2887], ["Si", 0.4169, 0.1651, 0.14], ["O", 0.1173, 0.6172, 0.1688], ["O", 0.8883, 0.3325, 0.6058], ["O", 0.526, 0.2121, 0.2068], ["O", 0.4845, 0.9209, 0.8929], ["Ga", 0.5792, 0.3095, 0.3156], ["Ga", 0.621, 0.8898, 0.8351], ["O", 0.5866, 0.3727, 0.6627], ["Ga", 0.2586, 0.8939, 0.7786], ["Si", 0.3938, 0.4758, 0.3851], ["N", 0.6996, 0.294, 0.9006], ["Si", 0.3374, 0.0407, 0.4744], ["N", 0.1154, 0.9361, 0.7219], ["N", 0.3297, 0.9435, 0.3715], ["O", 0.4747, 0.7269, 0.0656], ["O", 0.7633, 0.1381, 0.2879], ["O", 0.317, 0.0946, 0.2036], ["Si", 0.0667, 0.7131, 0.4317], ["O", 0.9596, 0.7553, 0.7768], ["N", 0.0245, 0.0843, 0.3837], ["O", 0.6437, 0.5236, 0.4977], ["O", 0.5751, 0.6002, 0.6808], ["O", 0.359, 0.1656, 0.4246], ["Ga", 0.1343, 0.4009, 0.8909], ["O", 0.6409, 0.5773, 0.1658], ["O", 0.1788, 0.2814, 0.4898], ["O", 0.8875, 0.2282, 0.0766], ["O", 0.2588, 0.7055, 0.9678], ["O", 0.0667, 0.5828, 0.3823], ["Ga", 0.5024, 0.4998, 0.1558], ["Si", 0.5796, 0.6304, 0.8218], ["O", 0.6382, 0.52, 0.871], ["N", 0.957, 0.3223, 0.328], ["Si", 0.8924, 0.4653, 0.6107], ["Ga", 0.9563, 0.2404, 0.7037], ["Ga", 0.3335, 0.2344, 0.7746], ["O", 0.368, 0.8365, 0.6897], ["Ga", 0.9682, 0.0964, 0.0774], ["Ga", 0.6118, 0.8535, 0.392], ["Si", 0.3836, 0.6553, 0.985], ["N", 0.2901, 0.3643, 0.8482], ["O", 0.5663, 0.8382, 0.2469], ["O", 0.724, 0.3729, 0.2357], ["O", 0.2734, 0.4824, 0.316], ["Ga", 0.8596, 0.2753, 0.9256], ["O", 0.3915, 0.3793, 0.4805], ["O", 0.2071, 0.7285, 0.4077], ["Ga", 0.1375, 0.0551, 0.9029], ["Ga", 0.5481, 0.6554, 0.5138], ["O", 0.3336, 0.2674, 0.0835], ["O", 0.0865, 0.5538, 0.8938], ["O", 0.0327, 0.7311, 0.5585], ["O", 0.7695, 0.4572, 0.0401], ["Ga", 0.0111, 0.6213, 0.7744], ["Ga", 0.968, 0.6823, 0.2009], ["O", 0.3675, 0.8953, 0.1488], ["Ga", 0.0206, 0.9593, 0.2873], ["Ga", 0.5585, 0.2404, 0.5859], ["N", 0.4955, 0.437, 0.2948], ["O", 0.1243, 0.1581, 0.0327], ["O", 0.9963, 0.7806, 0.3296], ["O", 0.1529, 0.3811, 0.0456], ["Si", 0.1393, 0.0637, 0.6612], ["O", 0.9971, 0.3249, 0.8439], ["Si", 0.7483, 0.4961, 0.1724], ["O", 0.3844, 0.2358, 0.626], ["Ga", 0.3535, 0.7921, 0.4057], ["Ga", 0.0829, 0.2334, 0.3652], ["N", 0.4902, 0.8034, 0.4988], ["Si", 0.4699, 0.8903, 0.6134], ["Si", 0.2872, 0.9655, 0.2344], ["O", 0.9404, 0.927, 0.5201], ["O", 0.3743, 0.5333, 0.0565], ["Ga", 0.1133, 0.6581, 0.0155], ["O", 0.1911, 0.148, 0.7668], ["Ga", 0.6388, 0.1626, 0.8304], ["Ga", 0.373, 0.3897, 0.9798], ["O", 0.4419, 0.012, 0.5636], ["Ga", 0.9588, 0.4703, 0.3488], ["N", 0.2777, 0.9858, 0.9057], ["Ga", 0.7636, 0.5961, 0.4018], ["O", 0.4154, 0.593, 0.4552], ["N", 0.8522, 0.5673, 0.2588], ["O", 0.2276, 0.049, 0.5579], ["O", 0.5341, 0.3987, 0.0247], ["Ga", 0.8604, 0.0166, 0.8338], ["O", 0.4467, 0.6322, 0.8655], ["O", 0.8265, 0.9388, 0.7042], ["Si", 0.6585, 0.415, 0.9553], ["O", 0.5973, 0.9059, 0.6753], ["O", 0.0095, 0.5123, 0.6715], ["O", 0.6387, 0.1366, 0.6741], ["N", 0.9227, 0.972, 0.1617], ["Si", 0.45, 0.7955, 0.181], ["O", 0.4617, 0.0903, 0.0375], ["O", 0.6878, 0.7229, 0.4346], ["N", 0.0175, 0.1245, 0.6219], ["Ga", 0.9845, 0.8506, 0.6523], ["O", 0.8181, 0.1126, 0.5136], ["O", 0.8747, 0.5167, 0.4822], ["Ga", 0.7176, 0.0105, 0.616], ["O", 0.7801, 0.5095, 0.679], ["O", 0.3713, 0.7123, 0.2649], ["O", 0.6522, 0.7439, 0.8464], ["Si", 0.1854, 0.2658, 0.1058], ["O", 0.4566, 0.1414, 0.8335], ["Si", 0.3143, 0.2679, 0.5039], ["Si", 0.4173, 0.0316, 0.9208], ["N", 0.9733, 0.7286, 0.048], ["O", 0.6641, 0.9914, 0.4493], ["N", 0.982, 0.003, 0.9377], ["N", 0.6212, 0.2258, 0.4429]]}, "run_times": ["r²SCAN and HSE06 on the channel's crystal in our DFT code (8 atoms): 8 s on 16 vCPUs (Intel Xeon).", "melt, quench and vibrations of the glass with PET-MAD, 6 runs (122 atoms): 2,170 to 2,430 s each on 4 vCPUs (AMD EPYC).", "r²SCAN relaxation of the glass in our DFT code, 6 runs (122 atoms): 213 to 1,553 s each on 16 vCPUs (AMD EPYC, Intel Xeon).", "levels of the glass in our DFT code, once with HSE06 and twice with dielectric-dependent PBE0, 6 runs (122 atoms): 435 to 657 s each on 16 vCPUs (AMD EPYC, Intel Xeon).", "melt and quench of the insulator on the channel with PET-MAD, 10 runs (294 atoms): 755 to 1,764 s each on 16 vCPUs (AMD EPYC, Intel Xeon).", "r²SCAN relaxation of the stack in our DFT code, 10 runs (390 atoms): 219 to 410 s each on 16 vCPUs (AMD EPYC, Intel Xeon)."]}